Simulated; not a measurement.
{"formula": "Tb7CoI12", "space_group": "R-3", "property": "band gap", "method": {"name": "HSE06, without phonons or spin–orbit coupling, but for the values that name the coupling", "program": "our DFT code", "known_error": "We have no test on a narrow gap among heavy atoms with 4f electrons in the core, and in our tests on 56 compounds of Tl, Pb or Bi, HSE06 without spin–orbit coupling missed the measured gap by 0.5 eV on average, and was usually too wide."}, "notes": ["If this gap lies between the filled and the empty d levels of Co, HSE06 may overstate it, since in pyrite it sets such levels over 1 eV farther apart than GW does (Zhang and Jiang, 2021, Front. Chem. 9, 747972).", "Real 4f levels can lie within the gap, and absorb light below it.", "Coordinates of k are in the reciprocal axes of the conventional cell.", "The remaining notes are on the crystal's structure and ground state.", "Tb is calculated as trivalent, with its 4f electrons held in the core, so their moment and levels are left out. Its PAW file is pslibrary's, regenerated with an added f projector that was set by agreement with VASP.", "The ground state's values with spin–orbit coupling are our DFT code's without it, plus the changes that VASP finds in r²SCAN, since our DFT code can't add it with our PAW files that hold 4f electrons in the core."], "caution": "The crystal's structure or ground state is in some doubt; see the notes after the results.", "values": {"band_gap_eV": 0.62, "gap_type": "indirect, but nearly direct", "valence_top_at": "zone-boundary point k = (0.5, 0.5, 0)", "conduction_bottom_at": "zone-boundary point k = (0.5, 0, 0.5)", "least_direct_gap_eV": 0.65, "least_direct_gap_at": "zone-boundary point k = (0.5, 0, 0.5)", "band_gap_with_spin_orbit_eV": 0.6, "least_direct_gap_with_spin_orbit_eV": 0.64}, "structure": {"cell": {"a": 15.34, "c": 10.715}, "sites": [["Tb", "3a", 0, 0, 0], ["Tb", "18f", 0.043, 0.1563, 0.3629], ["Co", "3b", 0, 0, 0.5], ["I", "18f", 0.0162, 0.5874, 0.1601], ["I", "18f", 0.0508, 0.1819, 0.8389]], "relaxed_in": "r²SCAN+rVV10", "starting_structure": "a calculated one from the Materials Project"}, "ground_state": {"method": "r²SCAN+rVV10", "program": "our DFT code", "energy_above_hull_meV_per_atom": 0, "band_gap_eV": 0.29, "band_gap_with_spin_orbit_eV": 0.27, "magnetic_order_without_4f_moments": "none"}, "notes_on_the_results": {"notes": ["The gap with spin–orbit coupling is HSE06's, less the 0.02 eV that the coupling takes from the gap in VASP's r²SCAN on this structure. That is only an estimate, and may be too wide, since VASP's band edges weren't searched for. The least direct gap with it is estimated in the same way. The coupling can't be added in our DFT code, since our PAW files with 4f electrons in the core are only scalar-relativistic.", "The coupling changes the ground state's gap by at most a third, and on average narrows its direct gaps by under a third of the least one, so the bands are taken not to be inverted by it.", "The remaining notes are on the crystal's structure and ground state.", "The ground state's band edges weren't searched for again with spin–orbit coupling, so its gap with that may be too wide."]}, "run_times": {"this_property": ["Our DFT code, HSE06 single point with band energies, 2 runs (20 atoms, 3×3×3 k-mesh): 8.0 min (bands at 4 k-points) and 11 min (bands at 9 k-points) on 32 vCPUs (AMD EPYC).", "Our DFT code, HSE06 single point (20 atoms, 3×3×3 k-mesh): 3.7 min on 32 vCPUs (AMD EPYC).", "Together these used 12 vCPU-hours."]}}